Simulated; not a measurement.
{"formula": "PdPt2Bi", "space_group": "Imma", "property": "optical response and colour of a metal", "method": {"name": "r²SCAN", "program": "dft", "known_error": "In our tests on 21 metals, its reflectance near 633 nm missed the measured one by 4 percentage points in the median, but by 19 to 28 in copper, TiN and AuAl₂, and in an earlier test by 38 in VN."}, "notes": ["The spectrum is that of independent particles, without local fields or spin–orbit coupling. The free electrons' damping isn't calculated, but taken as 0.1 eV. The transitions between bands are smeared by 0.1 eV, and their lifetimes, which would smooth peaks and dips, are left out.", "A reflectance is a flat surface's at normal incidence, and the colour is that of its mirror reflection in daylight. They and ε are means over polarisations. The film is free-standing and has that mean ε, and the sunlight is AM1.5G. The sphere is far smaller than the wavelength, and a value for a range is a mean over photon energy.", "The lowest plasmon is taken as the first energy at which ε₁ rises through zero with an ε₂ under 2, or under 5 if that zero is sharp."], "values": {"unscreened_plasma_energy_of_free_electrons_eV": 3.36, "least_unscreened_plasma_energy_over_polarisations_eV": 2.99, "polarisation_of_plasmon_and_onset": "along c", "lowest_plasmon_eV": null, "interband_onset_eV": null, "reflectance_percent": {"450 nm": 60, "550 nm": 60, "633 nm": 62, "650 nm": 62}, "permittivity_at_633_nm": {"ε1": -0.78, "ε2": 32}, "interband_ε2": {"0.5 eV": 48, "0.75 eV": 42, "1 eV": 42, "1.25 eV": 40, "1.5 eV": 36, "2 eV": 31, "3 eV": 18, "5 eV": 8.0}, "plasmonic_quality_−ε1/ε2_at_633_nm": 0.02, "colour_CIELAB": {"L*": 82, "a*": 1, "b*": 0, "C*": 1}, "sunlight_absorbed_by_an_opaque_piece_percent": 39, "daylight_through_a_10_nm_film_percent": 15, "width_of_hyperbolic_range_eV": 0.0, "absorption_of_a_small_sphere_in_water_um2_per_um3": {"400 to 700 nm": 11, "700 to 1350 nm": 3.4}, "mean_interband_ε2_from_800_to_2500_nm": 41}, "structure": {"cell": {"a": 5.573, "b": 6.944, "c": 7.402}, "sites": [["Pd", "4e", 0, 0.25, 0.0137], ["Pt", "8g", 0.25, 0.5406, 0.25], ["Bi", "4e", 0, 0.25, 0.4392]], "relaxed_in": "r²SCAN", "starting_structure": "a calculated one from the Alexandria database"}, "ground_state": {"method": "r²SCAN", "program": "dft", "energy_above_hull_meV_per_atom": 99, "magnetic_order": "none"}, "notes_on_the_results": {"notes": ["The free electrons' plasma energy is 3.36 eV (3.0 along a, 3.4 along b and 3.7 along c). The plasmon is given for light polarised along c, where the crystal conducts best. That polarisation's ε₁ first rises through zero at 0.69 eV, but with an ε₂ of 44 that is too damped to count as a plasmon. That polarisation has no plasmon up to 24 eV.", "For light polarised along c, the ε₂ of the transitions between bands is already over 1 at 0.3 eV, the lowest energy that is looked at, so no onset is given.", "At 633 nm, by axis, ε is 8.5 + 36i along a, −5.3 + 34i along b and −5.5 + 27i along c. Depending on the polarisation, it reflects 60% along a, 65% along b and 62% along c, a contrast of 5 points.", "The absorption of a small sphere of it in water has no strong, clear peak between 0.5 and 5 eV, but rises to 65 μm² per μm³ by 5 eV. The sphere's plasmon needs ε₁ near −3.5 and a small ε₂.", "From 1.76 eV to 2.32 eV, ε₁ is negative for one polarisation and positive for another, and that is the widest of several such stretches. But to count as hyperbolic it has to be larger in size than ε₂ in both, and no such range is 0.05 eV wide. Within that stretch it comes nearest at 1.96 eV, where ε is 8.4 + 36i along a, −5.3 + 34i along b and −5.5 + 27i along c."]}, "run_times": {"this_property": ["r²SCAN single point with independent-particle optics (8 atoms, 500 k-points, 250-point k-mesh for the optics, 144 bands, k·p interpolation between the k-points): 2.5 min on 4 vCPUs (Intel Xeon)."]}}